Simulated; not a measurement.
{"formula": "PbBiVO5", "space_group": "C2/m", "property": "electric field gradients and quadrupole couplings", "method": {"name": "r²SCAN", "program": "dft", "known_error": "In our tests on 74 crystals, 83 quadrupole couplings of various elements lay typically 10% from the measured ones, and within 25% four times in five, though small ones can be far off."}, "notes": ["The gradients are for atoms at rest. Vzz is the tensor's principal value of largest size. A coupling is the size of eQVzz/h, for the isotope's tabulated quadrupole moment Q (Stone, IAEA, INDC(NDS)-0833, 2021, and for Bi arXiv:2503.19488). A site's number counts its element's sites in the structure's order. The gradients are calculated with harder PAW data than usual, which can change the gradients at elements other than Bi by about a tenth.", "Spin–orbit coupling is left out, which can move the gradients at and beside Pb and Bi. In our tests it moved some heavy elements' by next to nothing, and Bi's in Bi₂Se₃ by over half.", "The remaining notes are on the crystal's structure and ground state.", "A real form can lie above another if it is made at high pressure or temperature. DFT can also misrank two forms, as r²SCAN puts rutile above anatase, and hcp Co above bcc.", "With spin–orbit coupling a gap in r²SCAN is usually too narrow, so it needn't be nearer the real one than the gap without."], "caution": "The crystal's structure or ground state is in some doubt; see the notes after the results.", "structure": {"cell": {"a": 13.316, "b": 5.561, "c": 7.119, "beta": 112.45}, "sites": [["Pb", "4i", 0.1586, 0, 0.1203], ["Bi", "4i", 0.4877, 0, 0.7473], ["V", "4i", 0.1638, 0, 0.6534], ["O", "4g", 0, 0.2645, 0], ["O", "4i", 0.092, 0, 0.3977], ["O", "4i", 0.3003, 0, 0.7069], ["O", "8j", 0.1367, 0.2484, 0.7708]], "relaxed_in": "r²SCAN", "starting_structure": "a calculated one from the Materials Project"}, "values": {"sites": {"Pb": {"Vzz_1e21_V_per_m2": -19.6, "asymmetry": 0.02}, "Bi": {"Vzz_1e21_V_per_m2": -59.0, "asymmetry": 0.36, "Vzz_axis": "at 37° to its shortest bond (to O)", "isotope": "209Bi", "quadrupole_coupling_size_MHz": 602, "highest_NQR_line_MHz": 99.2}, "V": {"Vzz_1e21_V_per_m2": -2.48, "asymmetry": 0.32, "isotope": "51V", "quadrupole_coupling_size_MHz": 3.11, "highest_NQR_line_MHz": 0.66}, "O1": {"Vzz_1e21_V_per_m2": 4.79, "asymmetry": 0.6, "isotope": "17O", "quadrupole_coupling_size_MHz": 2.96, "highest_NQR_line_MHz": 0.837}, "O2": {"Vzz_1e21_V_per_m2": -1.61, "asymmetry": 0.63, "isotope": "17O", "quadrupole_coupling_size_MHz": 0.994, "highest_NQR_line_MHz": 0.279}, "O3": {"Vzz_1e21_V_per_m2": 3.06, "asymmetry": 0.69, "isotope": "17O", "quadrupole_coupling_size_MHz": 1.89, "highest_NQR_line_MHz": 0.528}, "O4": {"Vzz_1e21_V_per_m2": 2.92, "asymmetry": 0.48, "isotope": "17O", "quadrupole_coupling_size_MHz": 1.8, "highest_NQR_line_MHz": 0.52}}}, "ground_state": {"method": "r²SCAN", "program": "dft", "energy_above_hull_meV_per_atom": 9, "magnetic_order": "none"}, "notes_on_the_results": {"notes": ["By Löwdin's projections, Bi's p orbital along the axis of Vzz holds 0.65 electrons, and the two across it 0.49 each on average. These counts move charge from anions to cations, so they compare only between sites with like neighbours, and to about 0.03 electron. In our tests an imbalance of under 0.2 electron followed the gradient poorly.", "The remaining notes are on the crystal's structure and ground state.", "The crystal lies 9 meV per atom above another structure of this formula, one from the Materials Project in space group P-1.", "Without spin–orbit coupling, a wide gap in r²SCAN of an oxide of Bi is typically within about 10% of the measured edge of absorption."]}, "run_times": {"this_property": ["r²SCAN single point with electric field gradients (16 atoms, 200 k-points, 800 eV cutoff): 22 s on 16 vCPUs (AMD EPYC).", "r²SCAN single point (16 atoms, 200 k-points): 11 s on 16 vCPUs (AMD EPYC).", "Together these used 8.8 vCPU-minutes."]}}